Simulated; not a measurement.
{"formula": "Co3AlC", "space_group": "Pm-3m", "property": "surface energy and work function", "of": {"face": "(1 1 0)", "terminations": ["2 Co, with CoAlC at 1.31 Å beneath it as cut", "CoAlC, with 2 Co at 1.32 Å beneath it as cut"]}, "method": {"name": "r²SCAN on a slab", "program": "dft", "known_error": "In our r²SCAN tests on four faces of Fe and Ni, work functions were 0.25 to 1.0 eV too low, and Fe's mean surface energy matched measurement; other magnets' are untested."}, "notes": ["The slab was started in the crystal's magnetic order, and no other was tried at the face.", "The surface stress is rough: in our test on one face of a metal, it went from 0.8 to 1.9 N/m with the mesh and the thickness.", "The moments are sizes, for each element's outermost atoms, however deep those lie. Each is within a sphere whose radius is about 0.4 of its atom's shortest bond, so a change in that bond at the face changes the value by that alone.", "The cut breaks 30.7 Co–Al (2.63 Å), 30.7 Co–Co (2.63 Å) and 10.2 Co–C (1.86 Å) bonds per nm², for the two new faces together.", "The slab's two sides differ, so its energy and stress are their means, and any pair of numbers is in the order of the terminations.", "The slab is bare and stoichiometric. A learned potential (PET-OMat) chose its cut and starting positions, from which r²SCAN relaxed it, with its middle held. A reconstruction may have been missed, and no other thickness was tried.", "The remaining notes are on the crystal's structure and ground state.", "r²SCAN puts the magnetic metals Cr, Fe and Co too low in energy beside many of their compounds, so one that has been made can seem unstable, most of all where that element is among its competing phases.", "r²SCAN can give a metal moments that are too large, or that the real one lacks, and can choose the wrong order."], "structure": {"cell": {"a": 3.718}, "sites": [["Co", "3c", 0, 0.5, 0.5], ["Al", "1a", 0, 0, 0], ["C", "1b", 0.5, 0.5, 0.5]], "relaxed_in": "r²SCAN", "starting_structure": "a calculated one from the Materials Project", "slab": {"atoms": 20, "thickness_A": 10.5, "surface_cell": {"a": 3.72, "b": 5.26, "gamma": 90.0}}}, "values": {"mean_surface_energy_J_per_m2": 2.51, "work_function_eV": [4.24, 4.63], "mean_tensile_surface_stress_averaged_over_directions_N_per_m": 2.8, "outer_atoms_move_out_from_slab_middle_A": [{"Co": -0.11}, {"Al": -0.21, "Co": -0.16, "C": 0.06}], "moment_within_spheres_of_topmost_atoms_μB": [{"Co": 1.56}, {"Co": 0.23}], "their_moment_within_spheres_in_the_crystal_μB": [{"Co": 0.99}, {"Co": 0.99}]}, "ground_state": {"method": "r²SCAN", "program": "dft", "energy_above_hull_meV_per_atom": 112, "magnetic_order": "ferromagnetic"}, "notes_on_the_results": {"notes": ["Another cut of this face gives 2.51 J/m²."]}, "run_times": {"this_property": ["The learned potential PET-OMat, first guess at the structure, which DFT may not use (5 atoms): 9 s on 4 vCPUs (AMD EPYC).", "The learned potential PET-OMat, screening and relaxations of candidate slabs, 3 runs (at most 96 atoms): from 31 s (1 face) to 2.3 min (7 faces) on 16 vCPUs (AMD EPYC), summing to 3.4 min.", "r²SCAN relaxation in a fixed cell (15 atoms, 100 k-points, spin-polarised, cell with vacuum, 7 steps): 2.0 min on 4 vCPUs (Intel Xeon Platinum 8488C).", "r²SCAN relaxation in a fixed cell (40 atoms, 35 k-points, spin-polarised, cell with vacuum, 5 steps): 5 s on one H100 GPU.", "r²SCAN relaxation in a fixed cell (50 atoms, 28 k-points, spin-polarised, cell with vacuum, 10 steps): 3.3 min on 16 vCPUs (AMD EPYC).", "r²SCAN single point, 4 runs (spin-polarised): from 12 s (5 atoms, 4,050 k-points) to 5.7 min (10 atoms, 2,200 k-points) on 4 vCPUs, summing to 11 min.", "r²SCAN single point, 2 runs (spin-polarised, cell with vacuum): 2.1 min (40 atoms, 88 k-points) and 3.0 min (50 atoms, 66 k-points) on 16 vCPUs (AMD EPYC).", "r²SCAN relaxation in a fixed cell, 2 runs (spin-polarised, cell with vacuum, 5 steps): 33 s (25 atoms, 49 k-points) and 40 s (20 atoms, 70 k-points) on 16 vCPUs (AMD EPYC).", "r²SCAN single point, 2 runs (spin-polarised, cell with vacuum): 34 s (25 atoms, 121 k-points) and 51 s (20 atoms, 165 k-points) on 16 vCPUs (AMD EPYC).", "r²SCAN single point, 2 runs (5 atoms, spin-polarised): 53 s (3,751 k-points) and 60 s (4,125 k-points) on 4 vCPUs (AMD EPYC).", "Together these used 4.8 vCPU-hours and 5 s of an H100.", "These runs were for 5 cuts of its faces together."]}}